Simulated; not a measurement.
{"formula": "LaNbO4", "space_group": "P2/c", "property": "Seebeck coefficient against doping and temperature", "of": {"carriers": "electrons"}, "method": {"name": "Boltzmann equation at a constant relaxation time, on r²SCAN's bands with spin–orbit coupling", "program": "The DFT code and BoltzTraP2 26.3.1", "known_error": "In our only tests with gaps over 1 eV in r²SCAN, on three oxides and TiCoSb, whose gaps reach 2.2 eV, it fell short of all 14 measured coefficients, typically by a third."}, "notes": ["BoltzTraP2 interpolated the bands from 221 k-points that symmetry leaves distinct, and misses further points near the edges by about 1 meV.", "Each mass is that of one parabolic band with as many electrons and the same conductivity or Seebeck coefficient.", "The values without an axis are for grains of all orientations side by side. In so low a symmetry the axes are the conductivity's principal ones, which are found anew at each doping and temperature.", "While one sign of carrier conducts, the coefficient depends on how the relaxation time changes with energy, and not on its length. The second set of values has scattering in proportion to the density of states, which in doped crystals missed measurements by more, nearly always falling short, and sometimes had the wrong sign.", "Doping only moves the Fermi level in the static crystal's bands, which is crude at 10²¹ per cm³. Phonon drag and polarons are left out, and whether the crystal can be so doped or so heated isn't calculated.", "The remaining notes are on the crystal's structure and ground state.", "In a wide-gap oxide of Ti, V, Nb, Ta, Mo or W, the gap in r²SCAN is typically 0 to 15% below the measured edge of absorption, by our tests."], "caution": "Some of these results are doubtful; see the notes after them.", "values": {"net_doping_per_cm3": [1e+18, 1e+19, 1e+20, 1e+21], "seebeck_coefficient_microvolt_per_K": {"300 K": [-638, -441, -248, -89], "600 K": [-736, -538, -341, -160], "900 K": [-789, -591, -393, -202]}, "seebeck_coefficient_with_scattering_by_density_of_states_microvolt_per_K": {"300 K": [-577, -380, -190, -30], "600 K": [-668, -470, -274, -91], "900 K": [-728, -530, -332, -144]}, "seebeck_coefficient_by_axis_microvolt_per_K": {"best conducting": {"300 K": [-638, -440, -247, -90], "600 K": [-734, -536, -339, -157], "900 K": [-786, -588, -390, -199]}, "second": {"300 K": [-639, -441, -248, -89], "600 K": [-729, -530, -334, -147], "900 K": [-809, -611, -414, -224]}, "third": {"300 K": [-639, -441, -248, -89], "600 K": [-747, -549, -353, -177], "900 K": [-774, -575, -377, -183]}}, "conductivity_over_relaxation_time_1e18_per_ohm_m_s": {"300 K": [0.014, 0.14, 1.3, 11], "600 K": [0.0097, 0.096, 0.95, 8.0], "900 K": [0.007, 0.07, 0.69, 6.1]}, "conductivity_over_relaxation_time_by_axis_1e18_per_ohm_m_s": {"best conducting": {"300 K": [0.02, 0.2, 1.9, 15], "600 K": [0.014, 0.14, 1.4, 11], "900 K": [0.0099, 0.099, 0.97, 8.6]}, "second": {"300 K": [0.011, 0.11, 1.1, 8.9], "600 K": [0.0078, 0.078, 0.76, 6.3], "900 K": [0.0057, 0.057, 0.56, 5.2]}, "third": {"300 K": [0.01, 0.1, 0.98, 7.7], "600 K": [0.0073, 0.073, 0.72, 6.2], "900 K": [0.0053, 0.053, 0.52, 4.5]}}, "fermi_level_above_the_conduction_band_bottom_eV": {"300 K": [-0.13, -0.07, 0.0, 0.1], "600 K": [-0.32, -0.2, -0.08, 0.06], "900 K": [-0.55, -0.37, -0.19, 0.0]}, "conductivity_mass_in_electron_masses": {"300 K": [2.1, 2.1, 2.1, 2.6], "600 K": [2.9, 2.9, 3.0, 3.5], "900 K": [4.0, 4.0, 4.1, 4.6]}, "seebeck_mass_in_electron_masses": {"300 K": [3.1, 3.1, 3.1, 3.2], "600 K": [3.3, 3.3, 3.3, 3.3], "900 K": [3.3, 3.3, 3.3, 3.3]}, "highest_power_factor_over_relaxation_time_1e10_W_per_m_K2_s": {"300 K": 10, "600 K": 20, "900 K": 25}, "doping_at_that_power_factor_per_cm3": {"300 K": 4e+20, "600 K": 9e+20, "900 K": 1e+21}, "seebeck_coefficient_at_that_power_factor_microvolt_per_K": {"300 K": -152, "600 K": -170, "900 K": -202}, "gap_of_these_bands_eV": 3.87}, "structure": {"cell": {"a": 5.299, "b": 5.711, "c": 5.496, "beta": 95.76}, "sites": [["La", "2e", 0, 0.2396, 0.25], ["Nb", "2f", 0.5, 0.69, 0.25], ["O", "4g", 0.2627, 0.0981, 0.6105], ["O", "4g", 0.275, 0.4393, 0.9834]], "relaxed_in": "r²SCAN", "starting_structure": "a calculated one from the Alexandria database"}, "ground_state": {"method": "r²SCAN", "program": "dft", "energy_above_hull_meV_per_atom": 7, "magnetic_order": "none"}, "notes_on_the_results": {"notes": ["The bands have a gap of 3.87 eV, against a gap of 3.87 eV without spin–orbit coupling. r²SCAN puts empty f bands too low and filled ones too high, so these results would be unreliable if the narrow f bands of La lay near a band edge, which this calculation doesn't tell.", "Within 0.3 eV of their bottom, the conduction bands have minima at a point near k = (0.38, 0.5, 0.35) (2 valleys). Here k is in the reciprocal axes of the conventional cell. Valleys with a barrier of under 15 meV between them count as one.", "The highest power factor is sought among the dopings of 10¹⁷ to 10²¹ per cm³ that give the coefficient the carriers' own sign, and leave the Fermi level within 0.5 eV of the gap. At 900 K it is still rising at one of those limits.", "The remaining notes are on the crystal's structure and ground state.", "The crystal lies 7 meV per atom above another structure of this formula, a measured one (COD 1525401) in space group C2/c."]}, "run_times": {"this_property": ["r²SCAN+SOC single point with band energies, 3 runs (12 atoms, 60 k-points): from 9 s (bands at 20 k-points) to 27 s (bands at 168 k-points) on 16 vCPUs (AMD EPYC), summing to 52 s.", "BoltzTraP2, band interpolation and Boltzmann transport (12 atoms, 13 bands, 221 irreducible k-points): 8 s on 4 vCPUs (AMD EPYC).", "BoltzTraP2, band interpolation and search for valleys (12 atoms, 13 bands, 221 irreducible k-points): 3 s on 4 vCPUs (AMD EPYC).", "Together these used 15 vCPU-minutes."]}}